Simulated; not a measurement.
{"material": "amorphous Al₆₄Si₂₉Mg₇ oxide", "nominal_atomic_percent": {"Al": 24.52, "Mg": 2.68, "O": 61.69, "Si": 11.11}, "how_its_cells_were_made": "The learned potential PET-MAD-S 1.6 cooled 6 melts of about 98 atoms (starting temperature 3400 to 4100 K) at 75 to 90 K/ps, with its pressure corrected to DFT's, to 45% of their starting temperature, and then to 300 K in a few ps. VASP, in r²SCAN+rVV10 without spin, then relaxed each glass's atoms and volume at 0 K. Springs kept the hot anions from pairing. So fast a quench leaves more disorder than a real glass has, and the composition may really crystallise or unmix.", "cell": "Number 6 of 6. One cell's values scatter about the glass's.", "atoms_in_the_cell": {"Al": 24, "Mg": 3, "O": 61, "Si": 11}, "structure": {"method": "A learned potential's quench, last relaxed in r²SCAN+rVV10 by our DFT code.", "cubic_cell_side_angstrom": 10.728, "positions_angstrom": {"Al": [[9.24, 5.68, 6.5], [1.7, 6.61, 1.36], [1.52, 2.02, 0.72], [1.42, 0.99, 3.85], [7.01, 7.1, 0.38], [2.42, 9.14, 5.25], [9.25, 1.37, 10.47], [0.74, 7.91, 8.0], [3.13, 6.13, 4.17], [2.41, 3.73, 5.5], [1.9, 3.81, 2.6], [7.21, 4.77, 2.27], [5.87, 5.05, 9.87], [0.59, 6.68, 5.25], [8.67, 2.09, 7.34], [8.57, 4.07, 9.05], [1.65, 9.77, 1.67], [0.45, 10.66, 6.99], [6.61, 1.52, 5.93], [9.32, 9.28, 0.57], [7.25, 10.1, 3.79], [0.93, 10.47, 9.75], [9.58, 1.15, 4.96], [4.43, 0.36, 3.94]], "Mg": [[8.07, 10.35, 8.28], [9.45, 6.22, 3.15], [6.7, 4.37, 6.91]], "O": [[0.45, 3.27, 1.65], [6.14, 3.93, 3.24], [0.17, 9.54, 8.51], [7.38, 6.46, 2.8], [9.24, 5.17, 10.14], [4.43, 10.03, 2.55], [2.6, 10.46, 10.45], [10.21, 7.76, 4.17], [5.79, 3.09, 5.74], [8.66, 7.63, 0.09], [8.89, 4.33, 2.53], [2.81, 0.01, 4.51], [1.81, 5.35, 5.44], [6.91, 10.61, 2.15], [9.99, 1.88, 3.4], [0.3, 9.58, 0.49], [8.9, 4.05, 7.26], [2.48, 7.56, 7.94], [9.51, 0.56, 7.11], [4.71, 6.72, 3.49], [1.52, 0.85, 8.16], [7.34, 8.7, 7.86], [6.02, 8.18, 1.47], [3.88, 9.05, 6.18], [10.54, 6.81, 6.91], [6.41, 6.76, 9.45], [2.17, 5.52, 2.74], [2.3, 8.17, 1.62], [10.6, 6.46, 1.37], [0.64, 9.97, 3.29], [7.52, 6.19, 6.96], [0.53, 0.97, 5.43], [8.25, 2.12, 5.52], [4.33, 9.23, 8.76], [0.23, 7.15, 9.54], [1.86, 0.86, 2.02], [7.06, 1.27, 7.58], [2.14, 7.55, 4.56], [0.28, 1.27, 10.47], [2.88, 3.25, 1.19], [4.0, 1.2, 8.81], [3.92, 4.45, 4.67], [1.83, 2.83, 4.06], [8.99, 2.39, 9.09], [2.1, 5.5, 0.06], [2.17, 2.94, 9.63], [6.07, 0.32, 4.78], [8.61, 10.49, 10.23], [8.72, 2.26, 1.1], [2.79, 2.89, 6.98], [4.32, 4.43, 9.87], [1.0, 9.17, 6.26], [5.1, 7.11, 7.36], [9.04, 9.05, 2.27], [8.94, 10.25, 4.45], [6.61, 5.35, 0.71], [5.26, 10.46, 0.03], [6.62, 8.54, 4.11], [4.4, 2.06, 3.71], [6.83, 4.13, 8.82], [9.87, 5.46, 4.9]], "Si": [[9.65, 2.92, 2.22], [9.97, 6.53, 10.58], [3.87, 8.22, 7.54], [9.97, 9.22, 3.56], [6.07, 7.43, 3.13], [2.91, 4.17, 10.52], [4.04, 10.51, 9.67], [5.08, 3.38, 4.26], [2.66, 2.0, 8.3], [6.64, 7.31, 7.84], [5.62, 9.92, 1.5]]}}, "density": {"method": "The volume that VASP's r²SCAN+rVV10 gave after the learned potential's quench.", "known_error": "It was 4% from the measured density (root mean square) in 45 oxide glasses and dense films.", "g_per_cm3": 2.7}, "thermal_conductivity": {"method": "Calculated by the harmonic theory of Allen and Feldman, in r²SCAN+rVV10 without spin, by our plane-wave PAW DFT code. That relaxed the cell's atoms again at its volume, to 0.003 eV/Å, and found its force constants by perturbation theory, at 500 eV and Γ. They were interpolated to 4×4×4 wavevectors, with the long-ranged forces of the Born charges. A mode's diffusivity sums its couplings to the others by the heat flux, and we gave that sum's delta function a Gaussian's standard deviation of 1.5 meV, which is four spacings of the lower half of the modes. The modes have Bose–Einstein statistics, and the structure is frozen at every temperature. Anharmonicity, the long free paths of sound waves, any electrons' heat and a film's interfaces are left out.", "known_error": "It usually reads low, and it failed its check on films. For about 55 bulk oxide glasses at room temperature, it gave a median 0.8 of the measured value, and 0.65 to 1.1 for eight in ten. About a quarter of those were measured as diffusivities, which we multiplied by our own heat capacities. For 19 oxide and nitride films the median was 0.8 too, but that range was 0.5 to 1.6, and it predicted the changes between one laboratory's films no better than assuming none. In–Zn and In–Ga–Zn oxides read 0.45 to 0.75, and no oxide of Hf or Zr could be checked. Other temperatures are nearly unchecked, and the cold values can be much lower still, as Si₃N₄'s was at 100 K.", "at_300_k_w_per_m_k": 1.12, "along_x_y_and_z_at_300_k_w_per_m_k": [1.05, 1.2, 1.11], "by_temperature_w_per_m_k": {"100 K": 0.482, "150 K": 0.72, "200 K": 0.896, "250 K": 1.02, "300 K": 1.12, "400 K": 1.24, "500 K": 1.32, "600 K": 1.36}}, "dielectric_response": {"method": "Perturbation theory in r²SCAN+rVV10 by our DFT code, on a shifted 2×2×2 mesh, with the ions' part from the harmonic modes at Γ. One soft mode can dominate that part in a cell.", "known_error": "These weren't themselves checked against measurements. In 356 oxide cells both constants were a median 2% above those of a method in VASP, whose static constant erred by about 25% against measured oxides. That one was 1.6 to 1.8 times too high for five of nine films with much La or Zr, and only 0.4 to 0.6 of the four highest measured constants, those of Nb₂O₅, SrTa₂O₆, LaLuO₃ and a bismuth borate.", "electronic_dielectric_constant": 2.51, "static_dielectric_constant": 6.33, "mean_born_charges_e": {"Al": 2.69, "Mg": 2.03, "O": -1.72, "Si": 3.13}}, "run_times": ["r²SCAN+rVV10 relaxation, perturbation theory with a field and Allen–Feldman sums in our DFT code (99 atoms): 379 s on 16 vCPUs (AMD EPYC)."]}